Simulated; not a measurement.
{"formula": "(NO2)AsF6", "space_group": "C2/m", "property": "refractive index and optical absorption", "method": {"name": "r²SCAN+rVV10 by independent particles, moved to HSE06's gap, without excitons, local fields, phonons or spin–orbit coupling", "program": "dft", "known_error": "In our tests on three crystals of molecules or rare-gas atoms the refractive index was 6 to 9% too high, partly because their relaxed cells are denser than the measured ones."}, "notes": ["The onsets rest on HSE06's gap, which is too narrow in such crystals, and leave out excitons, which lower a real edge and so take back much of that error, or reverse it. In our two tests, that gap lay 0.3 and 0.4 eV above the measured edge of absorption.", "Coordinates of k are in the reciprocal axes of the conventional cell.", "The remaining notes are on the crystal's structure and ground state.", "In a crystal of molecules, the gap in r²SCAN+rVV10 was typically 35 to 45% narrower than by G₀W₀ in our tests."], "caution": "The crystal's structure or ground state is in some doubt; see the notes after the results.", "structure": {"cell": {"a": 6.436, "b": 7.062, "c": 5.337, "beta": 98.92}, "sites": [["As", "2a", 0, 0, 0], ["N", "2d", 0, 0.5, 0.5], ["O", "4i", 0.3421, 0, 0.5614], ["F", "4i", 0.2733, 0, 0.0439], ["F", "8j", -0.005, 0.1729, 0.7668]], "relaxed_in": "r²SCAN+rVV10", "starting_structure": "a calculated one from the Materials Project"}, "values": {"refractive_index_at_long_wavelengths": 1.5, "electronic_permittivity": 2.26, "refractive_index_at_589_nm": 1.51, "refractive_index_at_589_nm_by_polarisation": {"along b": 1.41, "at 26° from c": 1.42, "at 17° from a": 1.69}, "birefringence_at_long_wavelengths": 0.27, "birefringence_at_589_nm": 0.283, "abbe_number": 65, "onset_of_direct_absorption_at_1_per_μm_eV": 6.08, "onset_above_band_gap_eV": 0.11, "onset_of_direct_absorption_at_10_per_μm_eV": 6.31, "direct_absorption_at_589_nm_per_μm": 0, "efficiency_of_an_ideal_solar_cell_0.5_μm_thick_by_direct_absorption_percent": 0.0}, "ground_state": {"method": "r²SCAN+rVV10", "program": "dft", "energy_above_hull_meV_per_atom": 0, "magnetic_order": "none"}, "notes_on_the_results": {"notes": ["Every transition is moved up by 1.81 eV, which makes the least direct gap 6.01 eV, as in HSE06. The band gap in HSE06 is 5.97 eV, and without phonons nothing is absorbed between the two.", "The transition across r²SCAN+rVV10's least direct gap, at the zone-boundary point k = (0, 1, 0), is forbidden or nearly so: its Kane energy 2|p|²/m is under 0.01 eV. No transition at that point up to 3.0 eV higher has a mean Kane energy of 1 eV.", "The polarisations' onsets lie close together: their spread, from where one reaches 1 per μm to where all do, is 0.06 eV.", "Up to 13 eV, the mean ε₂, smoothed by 0.1 eV, has 6 peaks, of which the lowest in energy and the most prominent are 0.60 at 6.4 eV, 0.85 at 7.1 eV, 9.5 at 9.9 eV and 1.2 at 10.6 eV.", "The remaining notes are on the crystal's structure and ground state.", "The crystal's relaxation moved far from the starting structure."]}, "run_times": {"this_property": ["HSE06 single point with band energies (10 atoms, 45 k-points, bands at 6 k-points): 12 s on 16 vCPUs (Intel Xeon).", "r²SCAN+rVV10 single point with independent-particle optics (10 atoms, 150 k-points, 75-point k-mesh for the optics, 65 bands, k·p interpolation between the k-points): 27 s on 4 vCPUs (AMD EPYC).", "r²SCAN+rVV10 single point with independent-particle optics (10 atoms, 150 k-points, 1 k-point for the optics, 17 empty bands): 15 s on 4 vCPUs (AMD EPYC).", "Together these used 6.0 vCPU-minutes."]}}